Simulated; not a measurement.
{"formula": "Gd3Mg3TlIn2", "space_group": "P-62m", "property": "Mössbauer parameters", "of": {"nucleus": "155Gd"}, "method": {"name": "r²SCAN", "program": "dft", "known_error": "In our tests its isomer shifts missed 17 measured ones by 0.02 mm/s on average, of a range of 0.7."}, "notes": ["The parameters are for atoms at rest. Velocities are for the γ ray of 86.5 keV. The coupling is eQVzz, for the ground level's tabulated quadrupole moment Q of +1270 mb (Stone, IAEA, INDC(NDS)-0833, 2021).", "The isomer shift is against a source in SmPd₃, from the density at the nucleus by a straight line that is fitted to the measured shifts of 17 sites. Thirteen of those sites are in closely related silicides, and none is in an oxide. In our tests on three metals, Vzz was 0.4 to 1.6 times the measured one.", "Spin–orbit coupling is left out, which can move the gradients at and beside Gd, Tl and In. In our tests it moved some heavy elements' by next to nothing, and Bi's in Bi₂Se₃ by over half.", "The gradients are those of the magnetic state, whose order, uneven filling of the orbitals or slight distortion can give a site a gradient or an asymmetry that the structure's symmetry forbids.", "Where the asymmetry is near 1, the signs and Vzz's axis say little.", "A range runs over a site's atoms, which the magnetic state makes differ.", "The remaining notes are on the crystal's structure and ground state.", "r²SCAN can choose the wrong magnetic order in a metal."], "caution": "The crystal's structure or ground state is in some doubt; see the notes after the results.", "values": {"sites": {"Gd": {"isomer_shift_mm_per_s": 0.45, "quadrupole_coupling_mm_per_s": {"from": 4.99, "to": 5.38}, "Vzz_1e21_V_per_m2": {"from": 11.3, "to": 12.2}, "asymmetry": {"from": 0.96, "to": 0.99}}}}, "structure": {"cell": {"a": 7.591, "c": 4.677}, "sites": [["Gd", "3f", 0.4292, 0, 0], ["Mg", "3g", 0.7574, 0, 0.5], ["Tl", "1a", 0, 0, 0], ["In", "2d", "1/3", "2/3", 0.5]], "relaxed_in": "r²SCAN", "starting_structure": "a calculated one from the Open Quantum Materials Database"}, "ground_state": {"method": "r²SCAN", "program": "dft", "energy_above_hull_meV_per_atom": 1, "magnetic_order": "antiferromagnetic", "kind_of_order_is_decided_in_this_method": false}, "notes_on_the_results": {"notes": ["At Gd the asymmetry is so near 1 that the quadrupole coupling and Vzz have no sign.", "No hyperfine field is given, since in our tests at Eu and Gd its contact part was 3 to 8 times the whole measured field.", "The remaining notes are on the crystal's structure and ground state.", "The magnetic order is undecided, since the lowest states are too close to rank with confidence."]}, "run_times": {"this_property": ["r²SCAN single point with electric field gradients, 2 runs (18 atoms, spin-polarised): 94 s (192 k-points) and 2.8 min (432 k-points) on 16 vCPUs (Intel Xeon)."]}}